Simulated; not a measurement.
{"material": "amorphous SiO₂/largely crystalline HfO₂ with an oxide layer of 50% C and 50% Ta", "family": "dipole layers between amorphous silica and largely crystalline hafnia", "design": {"dopant": "Ta", "codopant": "C", "share": 50}, "added_cations_1e14_per_cm2": {"C": 3.63, "Ta": 3.63}, "method": "Learned potentials made this structure. NEP89 quenched the two films, and PET-MAD relaxed them, and then, with every mass set to 25 u, melted the middle of the stack at 5000 K, held it at 3200 K for 4.5 ps, cooled it to 1400 K in 9 ps and then to 100 K, and relaxed it. r²SCAN at 500 eV (PAW, Γ point, dipole correction) then relaxed it for up to 12 steps, towards 0.12 eV/Å. Atoms tagged 0 stayed where the potentials put them, and those tagged 2 moved as one body. The undoped stacks' and crystalline oxides' values were calculated beforehand in the DFT code, with the same PAW files. A threshold shift is the vacuum step of a blank, which is the same stack with a layer of HfO₂, less this stack's. In trials with C alone, no chain of bonds joined the silica to the hafnia in 12 of 16 cells. The shift of such a cell is that of two separate faces with the oxide between them, and not of a bonded gate stack. About half of the carbon was free CO₂.", "check_against_measurements": "This method missed its check: for six elements, differences between mean shifts were 0.32 V off, where 0.25 was allowed and predicting no change gives 0.44. That supports a large change's direction, and not its size. The other quantities are unchecked.", "limits": "There is no silicon channel, gate metal or fixed charge, and the layer was put at the interface by hand. The potentials have no explicit long-range electrostatics. PET-MAD's energies favour large dipoles more than r²SCAN's do, so it probably exaggerates differences between layers. The slab's free faces can set its gap. The melt's height is fixed by an assumed volume for each oxide, which the added thickness mostly repeats.", "note": "This is one small glass. Its step scatters from glass to glass by 0.6 to 1.2 V, depending on the layer, so only the mean of many is a prediction. A state's shares are as the DFT code divides it among the atoms, and another division would give other shares.", "zero_of_the_shifts": "The blank only adds HfO₂ to HfO₂, which should shift nothing, yet its vacuum step lies 0.26 ± 0.05 V from that of the stack with no layer, for an unknown cause. So the zero of these shifts is unsure by about that much, and those from the blank were mostly more negative than the measured ones.", "threshold_shift_of_all_cells_V": {"mean": -0.28, "standard_error": 0.088, "cells": 122, "mean_from_the_stack_with_no_layer": -0.017}, "r2SCAN": {"vacuum_step_hafnia_less_silica_eV": -2.33, "slab_gap_eV": 1.363, "highest_filled_state_shares": {"O": 0.95, "Si": 0.04, "Hf": 0.0, "C": 0.0, "Ta": 0.01}, "lowest_empty_state_shares": {"O": 0.96, "Si": 0.0, "Hf": 0.04, "C": 0.0, "Ta": 0.0}, "threshold_shift_V": 0.705, "largest_force_left_eV_per_angstrom": 1.64, "dopants": {"C": {"effective_coordination_number": 1.75, "oxygen_bond_angstrom": 1.145, "share_of_its_oxygens_on_Si": 0.0, "share_of_its_oxygens_on_Hf": 0.0}, "Ta": {"effective_coordination_number": 4.33, "oxygen_bond_angstrom": 1.896, "share_of_its_oxygens_on_Si": 0.47, "share_of_its_oxygens_on_Hf": 0.47}}, "Si_O_Si_bridges": 44, "oxygens_on_one_Si": 9, "O_O_bonds": 0}, "structure_from_the_learned_potentials": {"cell_angstrom": [10.5, 10.5, 30.0], "elements": "O Si O O O O O O O O O O O Si Si Si O O Si Si O O O O Si Si O Si Si O Si O Si O O O O Si O Si Si O O O Si O O O O O Si O O O O O O O Si O Si O Si O O Si Si Si Si O O O O Hf O O O Hf O O O Hf O O Hf O O Hf Hf O O Hf O O O O Hf O O O O Hf Hf O Hf O Hf Hf O Hf O O O Hf O O Hf O O Hf O O O Hf Hf O Hf O O O O Hf Hf O O Hf O O O O O Hf O O O O O O C O C C O Ta O Ta O O O O O O O Ta O O O C O Ta", "tags": "10011000111011110011001000001110011011000111110101101001111000011100110012112122211122112221111112212122222121121222112122112111221221122111222111111111111111111111111111", "positions_angstrom": [[5.926, 6.93, 18.934], [8.002, 7.991, 6.034], [7.133, 3.147, 7.404], [9.622, 8.518, 9.963], [1.051, 6.109, 10.568], [8.863, 3.274, 5.497], [6.727, 7.056, 5.647], [1.797, 2.548, 8.483], [6.147, 6.59, 12.87], [4.116, 7.608, 12.27], [4.481, 9.678, 10.725], [3.029, 1.208, 6.569], [10.252, 9.329, 12.465], [7.229, 8.559, 15.55], [10.471, 2.214, 11.937], [3.862, 9.208, 12.17], [7.755, 9.486, 5.372], [6.931, 1.698, 5.148], [4.8, 6.084, 11.861], [5.927, 0.409, 13.658], [6.109, 5.636, 7.78], [7.339, 0.576, 7.508], [10.275, 4.085, 9.744], [2.779, 5.827, 8.385], [5.842, 5.8, 6.192], [6.678, 1.872, 8.275], [9.803, 2.257, 7.952], [6.895, 0.259, 5.949], [4.232, 8.779, 9.402], [2.853, 7.962, 9.68], [0.028, 4.973, 11.108], [10.271, 7.116, 8.165], [10.006, 3.238, 6.634], [2.532, 3.592, 14.347], [7.112, 1.977, 9.836], [5.298, 10.439, 5.951], [5.853, 5.712, 10.595], [7.735, 1.32, 11.198], [10.113, 4.796, 7.08], [2.876, 5.554, 6.785], [8.895, 7.682, 8.823], [8.514, 0.004, 10.766], [7.897, 6.577, 9.421], [8.016, 8.155, 11.967], [9.124, 9.142, 11.347], [2.45, 1.532, 16.107], [8.03, 8.326, 7.618], [3.458, 5.638, 10.96], [1.516, 6.285, 6.2], [4.532, 10.18, 13.297], [1.037, 10.094, 13.107], [4.183, 9.732, 8.117], [7.993, 9.398, 16.708], [0.881, 2.665, 5.985], [4.234, 6.1, 6.062], [0.339, 1.656, 10.438], [1.721, 5.691, 13.806], [6.645, 0.827, 12.264], [2.514, 6.379, 9.903], [3.01, 3.944, 6.592], [10.464, 6.344, 6.741], [6.355, 4.455, 5.377], [4.367, 0.51, 7.155], [0.5, 3.751, 12.133], [2.296, 9.626, 12.202], [6.295, 6.397, 9.22], [2.219, 2.569, 6.904], [7.271, 3.165, 5.792], [0.313, 2.651, 9.18], [5.479, 7.791, 9.115], [9.401, 7.14, 5.735], [5.075, 1.674, 8.057], [7.459, 9.882, 21.014], [9.19, 10.112, 24.424], [0.493, 8.489, 17.335], [0.397, 10.035, 20.802], [5.69, 8.649, 23.031], [9.487, 5.839, 20.682], [2.19, 0.872, 22.844], [2.191, 3.397, 23.033], [7.44, 0.906, 24.8], [7.434, 8.45, 19.578], [4.43, 2.444, 10.903], [8.606, 4.315, 20.008], [7.439, 7.53, 23.321], [3.938, 6.157, 24.792], [6.044, 4.201, 20.124], [5.527, 5.984, 20.748], [2.19, 10.114, 24.426], [3.941, 8.965, 24.852], [9.188, 0.866, 22.842], [5.694, 0.574, 20.699], [7.434, 1.949, 21.145], [7.572, 4.574, 13.69], [2.502, 2.296, 19.137], [7.328, 7.111, 21.161], [7.45, 3.074, 19.038], [3.94, 0.906, 24.796], [2.19, 8.647, 23.034], [3.757, 10.215, 20.58], [5.691, 6.123, 22.839], [2.209, 6.199, 20.74], [3.94, 2.282, 23.325], [9.19, 3.392, 23.036], [5.69, 4.866, 24.421], [7.437, 3.716, 24.851], [3.938, 7.533, 23.323], [2.046, 0.975, 20.552], [7.439, 8.964, 24.848], [1.537, 9.909, 16.598], [4.014, 2.099, 21.247], [0.441, 3.713, 24.851], [0.732, 5.024, 20.28], [5.691, 10.115, 24.424], [9.192, 8.644, 23.033], [0.437, 6.154, 24.801], [9.213, 0.704, 20.774], [5.738, 9.539, 19.173], [9.193, 6.116, 22.84], [3.695, 9.033, 18.928], [2.184, 6.121, 22.842], [3.94, 3.716, 24.851], [3.698, 4.859, 20.701], [0.393, 8.582, 19.349], [0.439, 7.527, 23.326], [0.499, 7.406, 21.226], [4.166, 3.278, 19.504], [6.244, 7.469, 16.264], [0.44, 8.963, 24.852], [7.439, 6.157, 24.792], [3.472, 9.475, 17.044], [2.19, 4.865, 24.424], [7.439, 2.279, 23.326], [9.02, 9.794, 19.044], [2.273, 7.545, 19.218], [0.44, 2.278, 23.325], [5.69, 3.399, 23.03], [8.822, 2.279, 11.958], [4.035, 7.359, 21.201], [0.372, 2.001, 21.259], [5.692, 0.873, 22.844], [9.19, 4.864, 24.425], [0.438, 0.904, 24.796], [9.076, 1.747, 19.056], [7.186, 4.69, 17.648], [8.193, 7.552, 14.614], [4.47, 2.366, 16.844], [5.424, 4.798, 15.537], [3.463, 1.948, 16.485], [6.696, 9.793, 14.565], [3.356, 2.429, 11.225], [2.116, 4.632, 14.049], [9.327, 5.732, 11.896], [8.781, 0.559, 17.448], [3.295, 6.736, 16.367], [5.798, 5.771, 17.26], [1.442, 5.466, 16.93], [5.736, 1.942, 14.289], [1.86, 10.155, 18.849], [5.674, 1.87, 19.165], [1.308, 9.719, 14.629], [4.39, 4.832, 18.048], [7.608, 1.917, 17.097], [5.918, 3.878, 14.06], [10.415, 0.763, 16.679], [0.656, 1.199, 12.978], [9.196, 7.278, 19.299], [2.362, 6.107, 16.666], [4.772, 4.626, 12.797], [7.946, 6.564, 13.018]]}, "structure_after_r2SCAN": {"cell_angstrom": [10.5, 10.5, 30.0], "elements": "O Si O O O O O O O O O O O Si Si Si O O Si Si O O O O Si Si O Si Si O Si O Si O O O O Si O Si Si O O O Si O O O O O Si O O O O O O O Si O Si O Si O O Si Si Si Si O O O O Hf O O O Hf O O O Hf O O Hf O O Hf Hf O O Hf O O O O Hf O O O O Hf Hf O Hf O Hf Hf O Hf O O O Hf O O Hf O O Hf O O O Hf Hf O Hf O O O O Hf Hf O O Hf O O O O O Hf O O O O O O C O C C O Ta O Ta O O O O O O O Ta O O O C O Ta", "tags": "10011000111011110011001000001110011011000111110101101001111000011100110012112122211122112221111112212122222121121222112122112111221221122111222111111111111111111111111111", "positions_angstrom": [[5.67, 7.301, 18.831], [8.002, 7.991, 6.034], [7.133, 3.147, 7.404], [9.578, 8.58, 9.943], [1.006, 6.147, 10.531], [8.863, 3.274, 5.497], [6.727, 7.056, 5.647], [1.797, 2.548, 8.483], [6.328, 6.502, 12.604], [4.255, 7.609, 12.306], [4.629, 9.662, 10.723], [3.029, 1.208, 6.569], [10.414, 9.442, 12.308], [7.046, 8.72, 15.63], [10.539, 2.27, 11.917], [4.015, 9.2, 12.158], [7.755, 9.486, 5.372], [6.931, 1.698, 5.148], [4.823, 6.063, 11.775], [5.939, 0.573, 13.702], [6.109, 5.636, 7.78], [7.339, 0.576, 7.508], [10.256, 4.076, 9.76], [2.779, 5.827, 8.385], [5.842, 5.8, 6.192], [6.678, 1.872, 8.275], [9.803, 2.257, 7.952], [6.895, 0.259, 5.949], [4.279, 8.786, 9.397], [2.911, 7.962, 9.716], [0.02, 4.994, 11.099], [10.271, 7.116, 8.165], [10.006, 3.238, 6.634], [2.43, 4.127, 14.391], [7.135, 2.008, 9.835], [5.298, 10.439, 5.951], [5.736, 5.609, 10.452], [7.746, 1.41, 11.224], [10.113, 4.796, 7.08], [2.876, 5.554, 6.785], [8.895, 7.682, 8.823], [8.384, -0.004, 10.886], [7.899, 6.599, 9.477], [8.22, 8.19, 12.184], [9.164, 9.188, 11.352], [2.116, 1.827, 15.999], [8.03, 8.326, 7.618], [3.378, 5.667, 11.037], [1.516, 6.285, 6.2], [4.685, 10.132, 13.328], [1.167, 10.187, 12.962], [4.183, 9.732, 8.117], [7.638, 9.449, 17.006], [0.881, 2.665, 5.985], [4.234, 6.1, 6.062], [0.354, 1.657, 10.433], [1.388, 6.074, 13.772], [6.633, 1.118, 12.351], [2.503, 6.386, 9.9], [3.01, 3.944, 6.592], [10.464, 6.344, 6.741], [6.355, 4.455, 5.377], [4.367, 0.51, 7.155], [0.572, 3.803, 12.123], [2.473, 9.697, 12.176], [6.307, 6.392, 9.192], [2.219, 2.569, 6.904], [7.271, 3.165, 5.792], [0.313, 2.653, 9.169], [5.521, 7.804, 9.101], [9.401, 7.14, 5.735], [5.075, 1.674, 8.057], [7.369, 10.214, 20.83], [9.071, 10.472, 24.292], [0.31, 8.713, 17.194], [0.47, 10.381, 20.45], [5.57, 9.008, 22.899], [9.319, 6.114, 20.586], [2.07, 1.231, 22.712], [2.071, 3.757, 22.901], [7.321, 1.265, 24.668], [7.335, 8.751, 19.369], [4.373, 2.432, 10.803], [8.452, 4.623, 19.848], [7.32, 7.89, 23.189], [3.819, 6.516, 24.66], [5.912, 4.516, 19.976], [5.439, 6.284, 20.634], [2.071, 10.474, 24.294], [3.822, 9.324, 24.72], [9.069, 1.226, 22.71], [5.619, 0.932, 20.594], [7.338, 2.268, 20.972], [7.52, 4.626, 13.842], [2.35, 2.636, 19.005], [7.218, 7.438, 20.994], [7.284, 3.412, 18.872], [3.821, 1.266, 24.664], [2.071, 9.006, 22.902], [3.625, 10.486, 20.615], [5.571, 6.482, 22.707], [2.041, 6.409, 20.644], [3.82, 2.641, 23.193], [9.07, 3.752, 22.904], [5.571, 5.225, 24.289], [7.318, 4.076, 24.719], [3.819, 7.892, 23.191], [1.982, 1.41, 20.495], [7.32, 9.324, 24.716], [1.193, 10.164, 16.369], [3.883, 2.424, 21.1], [0.322, 4.073, 24.719], [0.559, 5.262, 20.249], [5.572, 10.475, 24.292], [9.072, 9.003, 22.901], [0.318, 6.514, 24.669], [9.095, 1.047, 20.626], [5.582, 9.869, 19.13], [9.074, 6.475, 22.708], [3.728, 9.103, 19.278], [2.065, 6.48, 22.71], [3.821, 4.075, 24.719], [3.602, 5.179, 20.636], [0.233, 8.752, 19.195], [0.32, 7.886, 23.194], [0.338, 7.713, 21.082], [4.022, 3.619, 19.363], [5.828, 7.779, 16.176], [0.321, 9.323, 24.72], [7.32, 6.517, 24.66], [2.975, 10.066, 17.551], [2.07, 5.224, 24.292], [7.319, 2.638, 23.194], [8.984, 10.082, 18.98], [2.098, 7.763, 19.118], [0.321, 2.638, 23.193], [5.57, 3.758, 22.898], [8.894, 2.317, 11.962], [3.929, 7.759, 20.976], [0.249, 2.283, 21.111], [5.573, 1.232, 22.712], [9.071, 5.223, 24.293], [0.318, 1.263, 24.664], [8.887, 2.002, 18.845], [6.969, 5.003, 17.519], [7.981, 7.64, 14.82], [4.084, 2.766, 16.769], [5.194, 5.014, 15.475], [3.09, 2.302, 16.423], [6.806, 10.084, 14.699], [3.317, 2.426, 11.184], [1.904, 5.088, 14.049], [9.325, 5.702, 11.968], [8.516, 0.78, 17.357], [2.802, 7.217, 16.27], [5.547, 6.059, 17.146], [1.119, 5.806, 16.965], [5.569, 2.037, 14.39], [1.753, 10.401, 18.772], [5.519, 2.198, 19.03], [1.368, 9.77, 14.51], [4.113, 5.225, 17.964], [7.341, 2.102, 16.949], [5.851, 3.958, 14.126], [10.079, 0.871, 16.399], [0.786, 1.287, 12.962], [9.068, 7.527, 19.142], [1.95, 6.523, 16.635], [4.82, 4.636, 12.774], [8.041, 6.586, 13.148]]}, "run_times": ["melt and quench of 2 cells with the learned potential PET-MAD, 64 runs (170 atoms): 2,721 to 7,234 s each on 4 vCPUs (AMD EPYC, Intel Xeon).", "r²SCAN relaxation, 125 runs (170 atoms): 143 to 1,451 s each on 16 vCPUs (AMD EPYC, Intel Xeon).", "HSE06 single point, 4 runs (170 atoms): 526 to 774 s each on 16 vCPUs (AMD EPYC, Intel Xeon)."]}